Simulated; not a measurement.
{"material": "amorphous SiO₂/largely crystalline HfO₂ with an oxide layer of 50% Ba and 50% Po", "family": "dipole layers between amorphous silica and largely crystalline hafnia", "design": {"dopant": "Ba", "codopant": "Po", "share": 50}, "added_cations_1e14_per_cm2": {"Ba": 3.63, "Po": 3.63}, "method": "Learned potentials made this structure. NEP89 quenched the two films, and PET-MAD relaxed them, and then, with every mass set to 25 u, melted the middle of the stack at 5000 K, held it at 3200 K for 4.5 ps, cooled it to 1400 K in 9 ps and then to 100 K, and relaxed it. r²SCAN at 500 eV (PAW, Γ point, dipole correction) then relaxed it for up to 12 steps, towards 0.12 eV/Å. Atoms tagged 0 stayed where the potentials put them, and those tagged 2 moved as one body. The undoped stacks' and crystalline oxides' values were calculated beforehand in the DFT code, with the same PAW files. A threshold shift is the vacuum step of a blank, which is the same stack with a layer of HfO₂, less this stack's.", "check_against_measurements": "This method missed its check: for six elements, differences between mean shifts were 0.32 V off, where 0.25 was allowed and predicting no change gives 0.44. That supports a large change's direction, and not its size. The other quantities are unchecked. No measured shift was compared for Ba. No measured shift was compared for Po.", "limits": "There is no silicon channel, gate metal or fixed charge, and the layer was put at the interface by hand. The potentials have no explicit long-range electrostatics. PET-MAD's energies favour large dipoles more than r²SCAN's do, so it probably exaggerates differences between layers. The slab's free faces can set its gap. The melt's height is fixed by an assumed volume for each oxide, which the added thickness mostly repeats.", "note": "This is one small glass. Its step scatters from glass to glass by 0.6 to 1.2 V, depending on the layer, so only the mean of many is a prediction. A state's shares are as the DFT code divides it among the atoms, and another division would give other shares.", "zero_of_the_shifts": "The blank only adds HfO₂ to HfO₂, which should shift nothing, yet its vacuum step lies 0.26 ± 0.05 V from that of the stack with no layer, for an unknown cause. So the zero of these shifts is unsure by about that much, and those from the blank were mostly more negative than the measured ones.", "threshold_shift_of_all_cells_V": {"mean": -1.152, "standard_error": 0.073, "cells": 127, "mean_from_the_stack_with_no_layer": -0.888}, "r2SCAN": {"vacuum_step_hafnia_less_silica_eV": -0.139, "slab_gap_eV": 3.195, "highest_filled_state_shares": {"O": 0.95, "Si": 0.0, "Hf": 0.04, "Po": 0.0, "Ba": 0.0}, "lowest_empty_state_shares": {"O": 0.45, "Si": 0.0, "Hf": 0.05, "Po": 0.46, "Ba": 0.04}, "threshold_shift_V": -1.449, "largest_force_left_eV_per_angstrom": 0.219, "dopants": {"Ba": {"effective_coordination_number": 6.13, "oxygen_bond_angstrom": 2.692, "share_of_its_oxygens_on_Si": 0.23, "share_of_its_oxygens_on_Hf": 0.5}, "Po": {"effective_coordination_number": 3.17, "oxygen_bond_angstrom": 2.046, "share_of_its_oxygens_on_Si": 0.17, "share_of_its_oxygens_on_Hf": 0.33}}, "Si_O_Si_bridges": 45, "oxygens_on_one_Si": 6, "O_O_bonds": 0}, "structure_from_the_learned_potentials": {"cell_angstrom": [10.5, 10.5, 30.0], "elements": "O Si O O Si O O O O O O O Si Si O O Si Si O O Si O O O O O O Si Si O Si Si O Si Si Si O Si O O O Si Si O O O O O Si Si O O Si Si O O O O O O Si O O O O Si O O O O Si O O O O Hf O O Hf O O O O O O O Hf O O O O O O Hf O O O O Hf O O O Hf Hf O O Hf Hf O O O O O O O O Hf O Hf O Hf Hf O Hf O Hf O Hf O Hf Hf O Hf O O Hf O Hf Hf O O Hf O Hf O O Po O O Ba Po Po O O O Ba O Po O O Ba O O Ba", "tags": "11101010001001110000010010011111101100010101111100010010000101001011001012222211221111222121212211221211112221111112122212222121211121212221121111111111111111111111", "positions_angstrom": [[3.363, 4.193, 10.843], [2.078, 7.577, 12.081], [10.439, 1.478, 10.6], [10.174, 3.996, 5.414], [4.314, 0.957, 10.736], [6.128, 1.006, 5.892], [5.849, 1.504, 10.502], [4.032, 7.667, 8.515], [0.287, 7.834, 7.73], [8.171, 8.088, 8.079], [3.929, 1.289, 12.225], [9.475, 1.37, 5.805], [5.433, 10.312, 6.786], [3.076, 3.374, 9.418], [9.892, 8.435, 10.047], [9.174, 10.157, 11.844], [9.619, 8.668, 8.479], [2.504, 10.096, 7.048], [2.319, 4.42, 5.792], [2.261, 8.677, 6.246], [0.765, 8.012, 6.185], [7.005, 6.868, 10.228], [1.303, 0.606, 6.675], [10.314, 9.224, 5.574], [8.537, 7.71, 12.25], [5.412, 8.695, 6.468], [7.575, 3.194, 5.716], [2.342, 4.473, 12.101], [4.788, 7.385, 13.799], [0.051, 7.94, 16.839], [7.239, 6.774, 11.844], [8.912, 1.084, 11.061], [9.91, 4.138, 10.082], [4.936, 7.294, 7.211], [3.242, 5.025, 14.988], [0.443, 2.981, 10.526], [6.409, 2.52, 8.018], [6.594, 1.3, 9.079], [6.242, 6.45, 7.658], [1.503, 3.103, 9.325], [8.523, 5.543, 8.638], [9.708, 8.665, 11.633], [10.264, 0.127, 6.459], [8.084, 0.992, 9.645], [1.092, 3.434, 11.962], [2.54, 7.974, 10.597], [3.655, 1.87, 9.527], [5.323, 8.474, 14.814], [9.132, 2.937, 6.122], [0.816, 5.0, 6.046], [6.099, 10.469, 8.269], [2.97, 4.235, 13.563], [6.217, 2.586, 6.393], [9.75, 4.507, 8.511], [1.765, 5.984, 12.075], [9.269, 3.171, 7.726], [0.504, 5.069, 7.644], [4.152, 6.164, 6.334], [0.719, 6.55, 5.482], [4.327, 9.846, 10.389], [3.755, 4.588, 6.565], [2.047, 6.06, 15.488], [2.544, 9.824, 8.64], [3.454, 4.271, 8.129], [0.644, 8.329, 12.382], [7.463, 6.754, 8.651], [3.482, 3.893, 16.093], [8.358, 2.117, 12.098], [3.888, 0.28, 6.645], [4.923, 3.544, 6.066], [3.414, 8.802, 9.533], [9.679, 10.195, 7.922], [1.387, 7.67, 20.673], [2.77, 2.445, 22.566], [0.044, 2.437, 22.761], [4.174, 7.687, 23.056], [2.802, 0.688, 24.517], [8.054, 0.689, 24.518], [2.727, 2.246, 17.043], [3.587, 3.013, 18.771], [0.038, 5.934, 22.765], [8.048, 4.188, 24.532], [1.42, 4.247, 20.281], [1.277, 2.007, 18.465], [3.92, 5.964, 18.999], [1.431, 6.449, 18.456], [9.421, 4.184, 23.057], [2.798, 4.186, 24.527], [0.363, 0.682, 24.576], [6.406, 5.881, 18.898], [2.761, 5.931, 22.569], [8.364, 6.148, 15.477], [8.011, 5.931, 22.571], [7.883, 5.848, 20.444], [8.021, 2.447, 22.571], [0.044, 9.432, 22.757], [6.67, 7.61, 20.86], [3.902, 7.694, 20.982], [1.512, 2.436, 24.149], [8.051, 7.685, 24.522], [9.085, 6.325, 18.868], [5.609, 7.691, 24.586], [5.232, 7.545, 19.465], [10.399, 0.643, 19.277], [1.338, 0.744, 20.706], [9.074, 4.162, 20.846], [4.174, 4.188, 23.056], [6.763, 2.44, 24.153], [5.29, 9.436, 22.764], [1.656, 1.354, 15.523], [9.16, 0.659, 20.939], [9.003, 2.114, 18.812], [6.468, 9.046, 18.795], [3.914, 4.194, 20.967], [6.659, 0.598, 20.403], [0.359, 7.685, 24.581], [5.174, 4.238, 19.343], [5.614, 0.688, 24.579], [9.426, 7.683, 23.053], [5.607, 4.188, 24.585], [7.763, 9.378, 20.468], [4.18, 0.69, 23.052], [2.799, 7.684, 24.524], [6.758, 5.937, 24.156], [5.295, 2.44, 22.764], [7.773, 2.421, 20.395], [5.287, 5.939, 22.77], [2.602, 9.502, 20.404], [2.768, 9.435, 22.568], [2.481, 5.928, 20.444], [10.388, 7.809, 19.274], [6.2, 2.523, 18.749], [1.51, 9.432, 24.149], [9.154, 9.458, 18.932], [8.02, 9.435, 22.569], [2.469, 2.504, 20.391], [0.356, 4.183, 24.583], [9.431, 0.684, 23.051], [6.761, 9.436, 24.151], [3.896, 0.733, 20.614], [3.989, 9.183, 18.91], [1.507, 5.932, 24.153], [9.195, 7.743, 20.954], [5.353, 0.373, 18.76], [3.28, 7.883, 13.168], [4.039, 0.853, 17.196], [7.339, 2.165, 16.473], [4.535, 5.949, 14.576], [9.134, 1.09, 15.907], [4.121, 0.204, 14.527], [9.265, 5.186, 14.056], [10.383, 1.995, 14.542], [5.806, 7.175, 12.528], [6.605, 4.128, 20.735], [6.084, 1.856, 14.955], [10.304, 4.276, 18.074], [0.305, 3.779, 15.385], [1.993, 7.628, 16.896], [6.777, 0.386, 17.209], [1.227, 9.473, 18.829], [6.213, 3.141, 12.728], [8.426, 3.387, 14.45], [7.657, 5.341, 12.479], [7.865, 8.501, 16.472]]}, "structure_after_r2SCAN": {"cell_angstrom": [10.5, 10.5, 30.0], "elements": "O Si O O Si O O O O O O O Si Si O O Si Si O O Si O O O O O O Si Si O Si Si O Si Si Si O Si O O O Si Si O O O O O Si Si O O Si Si O O O O O O Si O O O O Si O O O O Si O O O O Hf O O Hf O O O O O O O Hf O O O O O O Hf O O O O Hf O O O Hf Hf O O Hf Hf O O O O O O O O Hf O Hf O Hf Hf O Hf O Hf O Hf O Hf Hf O Hf O O Hf O Hf Hf O O Hf O Hf O O Po O O Ba Po Po O O O Ba O Po O O Ba O O Ba", "tags": "11101010001001110000010010011111101100010101111100010010000101001011001012222211221111222121212211221211112221111112122212222121211121212221121111111111111111111111", "positions_angstrom": [[3.339, 4.178, 10.778], [1.95, 7.578, 11.982], [10.401, 1.475, 10.62], [10.174, 3.996, 5.414], [4.262, 0.942, 10.646], [6.128, 1.006, 5.892], [5.823, 1.455, 10.49], [4.032, 7.667, 8.515], [0.287, 7.834, 7.73], [8.171, 8.088, 8.079], [3.737, 1.375, 12.051], [9.475, 1.37, 5.805], [5.433, 10.312, 6.786], [3.066, 3.333, 9.372], [9.838, 8.472, 10.054], [9.111, 10.208, 11.867], [9.619, 8.668, 8.479], [2.504, 10.096, 7.048], [2.319, 4.42, 5.792], [2.261, 8.677, 6.246], [0.765, 8.012, 6.185], [6.949, 6.92, 10.192], [1.303, 0.606, 6.675], [10.314, 9.224, 5.574], [8.41, 7.805, 12.232], [5.412, 8.695, 6.468], [7.575, 3.194, 5.716], [2.294, 4.506, 12.008], [4.638, 7.521, 13.691], [-0.446, 8.25, 16.037], [7.141, 6.85, 11.809], [8.864, 1.12, 11.058], [9.926, 4.131, 10.071], [4.936, 7.294, 7.211], [3.024, 5.261, 14.859], [0.445, 2.958, 10.507], [6.409, 2.52, 8.018], [6.594, 1.3, 9.079], [6.242, 6.45, 7.658], [1.499, 3.019, 9.297], [8.523, 5.543, 8.638], [9.62, 8.711, 11.632], [10.264, 0.127, 6.459], [8.085, 1.006, 9.625], [1.084, 3.43, 11.927], [2.418, 7.992, 10.509], [3.706, 1.853, 9.377], [5.15, 8.681, 14.624], [9.132, 2.937, 6.122], [0.816, 5.0, 6.046], [6.099, 10.469, 8.269], [2.975, 4.396, 13.446], [6.217, 2.586, 6.393], [9.75, 4.507, 8.511], [1.654, 5.989, 11.902], [9.269, 3.171, 7.726], [0.504, 5.069, 7.644], [4.152, 6.164, 6.334], [0.719, 6.55, 5.482], [4.314, 9.815, 10.382], [3.755, 4.588, 6.565], [1.742, 6.266, 15.115], [2.544, 9.824, 8.64], [3.454, 4.271, 8.129], [0.542, 8.331, 12.358], [7.463, 6.754, 8.651], [3.133, 4.155, 16.0], [8.288, 2.166, 12.069], [3.888, 0.28, 6.645], [4.923, 3.544, 6.066], [3.389, 8.788, 9.523], [9.679, 10.195, 7.922], [0.604, 7.903, 20.258], [1.977, 2.692, 22.094], [-0.748, 2.684, 22.288], [3.381, 7.933, 22.584], [2.01, 0.935, 24.045], [7.261, 0.936, 24.045], [1.967, 2.537, 16.607], [2.837, 3.139, 18.405], [-0.755, 6.18, 22.293], [7.255, 4.435, 24.059], [0.63, 4.488, 19.814], [0.496, 2.259, 18.002], [3.101, 6.212, 18.488], [0.601, 6.703, 17.998], [8.628, 4.431, 22.584], [2.005, 4.432, 24.054], [-0.429, 0.929, 24.103], [5.613, 6.14, 18.411], [1.969, 6.178, 22.097], [8.2, 6.1, 15.415], [7.219, 6.178, 22.098], [7.072, 6.111, 19.966], [7.228, 2.694, 22.098], [-0.748, 9.679, 22.285], [5.881, 7.845, 20.402], [3.115, 7.93, 20.503], [0.719, 2.683, 23.676], [7.258, 7.931, 24.049], [8.277, 6.651, 18.385], [4.817, 7.938, 24.114], [4.453, 7.782, 19.001], [9.623, 0.882, 18.788], [0.551, 0.98, 20.236], [8.272, 4.426, 20.342], [3.381, 4.435, 22.583], [5.97, 2.686, 23.681], [4.498, 9.683, 22.292], [1.186, 1.24, 15.182], [8.382, 0.892, 20.456], [8.207, 2.351, 18.364], [5.663, 9.297, 18.389], [3.128, 4.479, 20.483], [5.879, 0.874, 19.949], [-0.433, 7.932, 24.109], [4.366, 4.48, 18.823], [4.821, 0.935, 24.106], [8.633, 7.929, 22.581], [4.814, 4.435, 24.112], [6.975, 9.639, 20.01], [3.387, 0.936, 22.58], [2.006, 7.931, 24.051], [5.965, 6.184, 23.684], [4.502, 2.687, 22.291], [6.975, 2.685, 19.945], [4.495, 6.186, 22.298], [1.814, 9.737, 19.951], [1.976, 9.682, 22.096], [1.707, 6.158, 19.986], [9.63, 8.06, 18.884], [5.477, 2.794, 18.238], [0.718, 9.679, 23.676], [8.378, 9.685, 18.466], [7.228, 9.682, 22.096], [1.657, 2.743, 19.958], [-0.436, 4.43, 24.11], [8.638, 0.931, 22.578], [5.968, 9.683, 23.678], [3.123, 0.926, 20.172], [3.168, 9.399, 18.417], [0.714, 6.179, 23.68], [8.406, 8.001, 20.497], [4.54, 0.6, 18.346], [3.15, 7.935, 13.028], [3.334, 1.167, 16.805], [6.755, 2.31, 16.248], [4.363, 6.167, 14.576], [8.64, 1.156, 15.778], [3.758, 0.351, 14.379], [9.135, 5.236, 13.983], [9.903, 1.958, 14.387], [5.694, 7.225, 12.461], [5.79, 4.386, 20.23], [5.616, 2.13, 14.614], [9.482, 4.535, 17.683], [0.13, 3.681, 15.287], [1.375, 7.847, 16.515], [6.047, 0.557, 16.822], [0.431, 9.691, 18.385], [6.026, 3.289, 12.495], [8.192, 3.514, 14.333], [7.59, 5.421, 12.402], [7.344, 8.655, 16.146]]}, "run_times": ["melt and quench of 2 cells with the learned potential PET-MAD, 64 runs (164 atoms): 2,503 to 6,316 s each on 4 vCPUs (AMD EPYC, Intel Xeon).", "r²SCAN relaxation, 127 runs (164 atoms): 469 to 2,619 s each on 16 vCPUs (AMD EPYC, Intel Xeon).", "HSE06 single point, 4 runs (164 atoms): 750 to 1,124 s each on 16 vCPUs (AMD EPYC, Intel Xeon)."]}